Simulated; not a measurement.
{"formula": "NH5FeP3O10", "space_group": "C2/c", "property": "orbital make-up of the electronic states", "method": {"name": "r²SCAN+U (U = 2.5 eV on Fe), with Löwdin's projections of the states", "program": "our DFT code", "known_error": "In our tests on eleven compounds of Cr to Ni, VASP's U, which acts on other orbitals than our DFT code's, gave the d states 1 to 9 points more of the valence edge, in one made the lowest empty state another band's, and moved the d states' centre up by up to 0.4 eV and the anion's p down by up to 0.6 in the five where those were compared, while another choice of orbitals often changes a share by 10 to 60% of itself."}, "notes": ["Our DFT code projects the states on free atoms' orbitals, made orthogonal by Löwdin's method, and our own script averages over energy, so counts and shares are approximate.", "A shell's centre is the mean energy of the middle 80% of its filled states, over all its element's atoms, and its marks are the means around their 10% and 90% points. Its count includes its share of the bonds, so a formally empty shell has one too.", "What a shell has below the lowest energy that is counted, as in the 2s bands of N, O and F, is left out, so its count can be short.", "Energies are from the valence-band top, and states are counted down to −12 eV. A shell may have gaps between its marks, so its centre is a mean and needn't be a level. Weight in a distant band can pull a mark far out, and the centre too.", "The U lowers the filled states of the shell that it acts on and raises the empty ones, so these figures depend on its size.", "The shares of the highest filled and the lowest empty state are means over any states that are degenerate with them. Those within 0.3 eV can differ, since a flatter band nearby can outweigh that state.", "The rest of the states lies in shells that aren't named, such as most elements' outer s, or in no orbital, as between the atoms. Most metals' empty p shells aren't projected on, so their neighbours' counts and shares take in part of that weight.", "The remaining notes are on the crystal's structure and ground state.", "In our tests on oxides, the gap in r²SCAN with a U missed measured ones by 0.5 eV on average, and was about as often too wide as too narrow.", "r²SCAN+U can choose the wrong magnetic order, or give one to a crystal that really has none."], "values": {"filled_shells": {"N 2p": {"electrons_per_atom": 4.2, "centre_eV": -7.01, "lower_mark_eV": -7.3, "upper_mark_eV": -5.4}, "H 1s": {"electrons_per_atom": 0.4, "centre_eV": -7.11, "lower_mark_eV": -7.7, "upper_mark_eV": -6.3}, "Fe 3d": {"electrons_per_atom": 5.6, "centre_eV": -5.67, "lower_mark_eV": -7.6, "upper_mark_eV": -1.8}, "P 3p": {"electrons_per_atom": 1.1, "centre_eV": -5.52, "lower_mark_eV": -9.5, "upper_mark_eV": -2.2}, "O 2p": {"electrons_per_atom": 5.1, "centre_eV": -2.99, "lower_mark_eV": -7.2, "upper_mark_eV": -0.6}}, "shares_within_0.3_eV_of_the_valence_band_top_percent": {"O 2p": 95, "Fe 3d": 3, "the rest": 2}, "shares_within_0.3_eV_of_the_conduction_band_bottom_percent": {"Fe 3d": 91, "O 2p": 7, "P 3p": 1, "the rest": 1}, "shares_of_the_highest_filled_state_percent": {"O 2p": 95, "Fe 3d": 3, "the rest": 2}, "shares_of_the_lowest_empty_state_percent": {"Fe 3d": 92, "O 2p": 6, "P 3p": 1, "the rest": 1}}, "structure": {"cell": {"a": 12.204, "b": 8.275, "c": 9.579, "beta": 113.39}, "sites": [["N", "4e", 0, 0.5508, 0.25], ["H", "4c", 0.25, 0.25, 0], ["H", "8f", 0.0092, 0.4771, 0.3392], ["H", "8f", 0.0754, 0.3778, 0.78], ["Fe", "4d", 0.25, 0.25, 0.5], ["P", "4e", 0, 0.1183, 0.25], ["P", "8f", 0.2125, 0.0728, 0.7934], ["O", "8f", 0.0736, 0.2139, 0.3887], ["O", "8f", 0.0812, 0.004, 0.1995], ["O", "8f", 0.1877, 0.2221, 0.8704], ["O", "8f", 0.2121, 0.4474, 0.5945], ["O", "8f", 0.2402, 0.3877, 0.3252]], "relaxed_in": "r²SCAN+U (U = 2.5 eV on Fe)", "starting_structure": "a calculated one from the Materials Project"}, "ground_state": {"method": "r²SCAN+U", "program": "our DFT code", "energy_above_hull_meV_per_atom": 0, "magnetic_order": "antiferromagnetic"}, "run_times": {"this_property": ["Our DFT code, r²SCAN+U single point with density of states (40 atoms, 48 k-points, 567-point k-mesh for the density of states, spin-polarised): 4.3 min on 16 vCPUs (AMD EPYC)."]}}